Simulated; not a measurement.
{"formula": "BiTeSe", "space_group": "C2/m", "property": "infrared spectrum", "method": {"name": "r²SCAN+rVV10, from the harmonic vibrations at Γ and the Born charges, with the response to a field in r²SCAN", "program": "dft", "known_error": "In our tests of r²SCAN on 200 measured infrared and Raman lines of 41 crystals, half of the frequencies were within 1.6% and nine in ten within 7%, soft ones worst, but no intensity was compared with a measurement."}, "notes": ["By symmetry, the optical modes are 6Ag + 3Bg, seen in Raman spectra alone; and 2Au + 4Bu, seen in infrared spectra alone.", "Only a few kinds of bond are examined in naming a mode's motion, so it may also stretch others.", "The lines are at their harmonic, transverse frequencies. Stability away from Γ wasn't calculated. Intensities are areas, averaged over directions and for a mole of the formula as it's written. A relative one has the largest as 100, and is null where symmetry forbids the line. Brackets give the direction of the field that is absorbed. Only the main shares of the kinetic energy are given.", "The remaining notes are on the crystal's structure and ground state.", "The ground state's two gaps alone don't show whether spin–orbit coupling has inverted the bands.", "Without spin–orbit coupling, the gap in r²SCAN+rVV10 of a compound of Pb, Bi or Po can be far wider than the real one, as it is in PbTe and Bi₂Te₃.", "With spin–orbit coupling a gap in r²SCAN+rVV10 is usually too narrow, unless the bands are inverted, so it needn't be nearer the real one than the gap without."], "caution": "Some of these results are doubtful; see the notes after them.", "values": {"infrared_active_lines": 6, "strongest_line_cm-1": null}, "structure": {"cell": {"a": 11.314, "b": 4.32, "c": 9.125, "beta": 123.33}, "sites": [["Bi", "4i", 0.2113, 0, 0.1636], ["Te", "4i", 0.1356, 0, 0.5383], ["Se", "4i", 0.4224, 0, 0.111]], "relaxed_in": "r²SCAN+rVV10", "starting_structure": "a calculated one from the Alexandria database"}, "ground_state": {"method": "r²SCAN+rVV10", "program": "dft", "energy_above_hull_meV_per_atom": 43, "magnetic_order": "none"}, "notes_on_the_results": {"notes": ["In r²SCAN+rVV10 the gap is only 0.29 eV, under the 0.3 eV that we ask of an infrared spectrum. So the spectrum's numbers are only as calculated, and none but the number of lines counts as a value.", "The Born charges, as means over directions and each element's atoms, are 5.06 for Bi, −1.71 for Te and −3.35 for Se. A line's dipole needn't follow from the mean Born charges, since their principal values run from 2.98 to 7.04 for Bi, from −2.69 to −0.32 for Te and from −4.34 to −2.56 for Se.", "Spin–orbit coupling more than halves the gap in r²SCAN+rVV10, so these values, which leave it out, may be far off."]}, "run_times": {"this_property": ["r²SCAN+rVV10 finite-difference Γ-point phonons with their ground state (6 atoms, 240 k-points): 70 s on 16 vCPUs (Intel Xeon).", "r²SCAN DFPT permittivity and Born charges with their ground state (6 atoms, 240 k-points, 525-point k-mesh for the density and further k-points of its own for the field's response): 3.2 min on 16 vCPUs (AMD EPYC).", "Together these used 71 vCPU-minutes."]}}